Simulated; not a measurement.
{"material": "amorphous N₄₂W₄₁Si₁₇", "nominal_atomic_percent": {"N": 42.0, "Si": 17.0, "W": 41.0}, "how_its_cells_were_made": "The learned potential PET-MAD-S 1.6 cooled 6 melts of about 100 atoms (starting temperature 3200 to 3700 K) at 71 to 81 K/ps, with its pressure corrected to DFT's, to 45% of their starting temperature, and then to 300 K in a few ps. VASP, in r²SCAN at one k-point, without spin, then relaxed each glass's atoms and volume at 0 K. Springs keep nitrogen atoms from pairing while a cell is hot, so a real melt might lose that nitrogen as gas. So fast a quench leaves more disorder than a real glass has, and the composition may really crystallise or unmix. A quench can leave far fewer Si–N bonds than a sputtered film has.", "cell": "Number 6 of 6. One cell's values scatter about the glass's.", "atoms_in_the_cell": {"N": 42, "Si": 17, "W": 41}, "structure": {"method": "A learned potential's quench, relaxed in r²SCAN by VASP.", "cubic_cell_side_angstrom": 10.84, "positions_angstrom": {"N": [[3.56, 10.11, 0.2], [9.66, 1.42, 5.38], [2.27, 6.55, 0.62], [6.98, 7.02, 1.77], [0.67, 10.08, 0.12], [3.14, 9.45, 6.05], [8.48, 3.77, 6.07], [5.85, 9.92, 5.78], [7.12, 0.08, 7.96], [5.29, 4.5, 6.47], [7.32, 3.19, 10.61], [9.91, 10.6, 9.05], [9.06, 8.21, 0.24], [10.83, 6.91, 2.18], [0.5, 5.69, 9.44], [6.32, 5.59, 8.84], [0.26, 0.93, 3.07], [1.35, 0.61, 5.87], [3.6, 8.28, 2.34], [10.09, 2.05, 0.03], [2.01, 8.31, 9.24], [1.42, 3.49, 3.16], [7.31, 8.13, 8.95], [10.15, 4.49, 1.39], [7.03, 1.78, 4.44], [1.97, 1.64, 1.04], [8.02, 0.53, 0.26], [5.33, 0.94, 9.91], [9.02, 6.53, 7.52], [8.41, 5.85, 10.26], [8.89, 2.1, 8.28], [4.36, 1.36, 3.95], [0.4, 9.16, 7.24], [4.82, 9.53, 8.36], [0.58, 2.08, 8.29], [8.81, 2.37, 2.25], [2.53, 0.28, 8.65], [9.43, 9.7, 2.37], [4.25, 7.34, 6.43], [4.3, 1.44, 6.78], [6.34, 10.51, 2.53], [5.41, 2.2, 1.93]], "Si": [[1.55, 4.23, 6.05], [7.54, 9.65, 5.31], [6.48, 9.57, 8.83], [7.39, 7.36, 4.98], [4.29, 8.63, 0.76], [2.04, 10.73, 0.94], [3.71, 4.0, 9.27], [8.47, 2.2, 0.6], [4.03, 10.69, 9.39], [5.93, 1.17, 3.23], [4.7, 9.05, 6.72], [2.19, 3.1, 0.15], [5.07, 6.58, 9.88], [10.15, 1.47, 9.28], [5.84, 4.07, 8.12], [7.83, 6.51, 8.79], [1.62, 10.6, 3.18]], "W": [[1.93, 7.12, 2.51], [8.87, 0.25, 6.92], [0.87, 5.15, 0.39], [1.03, 6.66, 5.28], [6.96, 1.95, 8.8], [5.45, 4.13, 2.79], [2.34, 1.81, 7.19], [9.78, 10.54, 4.17], [9.54, 8.31, 6.38], [4.12, 3.06, 5.31], [9.25, 6.32, 1.09], [0.79, 2.24, 4.78], [6.3, 10.66, 0.56], [10.72, 4.98, 3.33], [6.18, 1.09, 6.35], [0.03, 5.86, 7.54], [8.94, 2.83, 4.09], [3.32, 2.66, 2.72], [6.71, 3.73, 5.09], [9.52, 9.95, 0.28], [2.63, 6.47, 9.43], [5.17, 6.05, 4.94], [3.42, 5.34, 7.08], [1.07, 9.86, 8.93], [2.28, 7.83, 7.16], [5.11, 6.75, 2.38], [7.7, 5.68, 3.2], [3.72, 5.08, 0.92], [9.83, 7.79, 3.69], [1.31, 3.91, 8.74], [10.21, 3.15, 6.88], [7.65, 8.88, 2.85], [5.29, 2.96, 0.09], [6.78, 8.23, 0.17], [9.17, 5.54, 5.42], [2.75, 5.08, 3.79], [0.06, 2.6, 1.88], [3.44, 8.02, 4.43], [0.93, 9.36, 5.28], [6.66, 5.17, 0.38], [3.17, 0.37, 5.12]]}}, "density": {"method": "The volume that VASP's r²SCAN gave after the learned potential's quench.", "known_error": "Against 31 measured amorphous metals it was 3% high on average, and its root-mean-square error in a change was 9%.", "g_per_cm3": 11.2}, "resistivity": {"method": "Calculated by the Kubo–Greenwood formula, in r²SCAN without spin, by our plane-wave PAW DFT code, at 500 eV on a shifted 3×3×3 mesh. The formula's delta function is broadened to a half-width of 0.1 eV at 1/e of its height. The conductivity is averaged over the axes. The structure is VASP's relaxed one, with no thermal motion, so the temperature enters only by the Fermi function. Spin–orbit coupling, localisation beyond the cell, and a real sample's impurities, voids and surfaces are left out.", "known_error": "Our check covered only alloys that are at least half metal, which this isn't. One paper's six films of Ta, W or Mo, with over half Si and N, came out at 0.4 to 1.1 of their measured values.", "cautions": ["Some of these results are doubtful; see the notes after them."], "at_300_k_microohm_cm": 472.0, "at_other_broadenings_microohm_cm": {"0.05 eV": 561.0, "0.2 eV": 445.0, "0.4 eV": 403.0}, "notes_on_the_results": {"cautions": ["In this cell, the program found no broadening at which the conductivity is level at 300 K."]}}, "density_of_states": {"method": "Our sums over the same levels, in r²SCAN without spin, by our plane-wave PAW DFT code, each broadened by exp(−x²/s²) with s = 0.15 eV, and counting both spins.", "known_error": "It wasn't checked against measurements. A measured Sommerfeld coefficient is larger than the bare one, by the electrons' coupling to vibrations and spins.", "at_the_fermi_level_per_ev_and_atom": 0.3}, "run_times": ["r²SCAN ground state and Kubo–Greenwood sums in our DFT code (100 atoms): 126 s on 16 vCPUs (AMD EPYC)."]}